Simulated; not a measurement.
{"formula": "Sc6Co5", "space_group": "Immm", "property": "magnetic ground state among collinear orders", "method": {"name": "r²SCAN", "program": "dft", "known_error": "On metals of V to Ni other than oxides and halides in our tests, it told rightly whether a magnet has a net moment or is an antiferromagnet in 82 of 96, made strong magnets' net moments 14% too large on average, and gave moments to 13 of 22 that have no magnetic order. Its competing phases and elements may have used any of our builds. Put on one zero, their energies agreed within 0.13 meV per atom in nine of ten, but about one magnetic run in fifty ended in another state."}, "notes": ["The moments are spins alone, and a site's is that within a sphere whose radius is about 0.4 of its atom's shortest bond.", "A label such as Sc1 counts that element's sites, in the structure's order.", "r²SCAN puts the magnetic metals Cr, Fe and Co too low in energy beside many of their compounds, so one that has been made can seem unstable, most of all where that element is among its competing phases.", "Plain r²SCAN's moments in the antiferromagnetic metals that we tested were about right where the measured ones are large, but 1 to 2 μB too high where those are about 2 μB or less. Plain r²SCAN also gives moments, small or large, to many metals that have no magnetic order."], "caution": "Some of these results are doubtful; see the notes after them.", "values": {"magnetic_order": "antiferromagnetic", "kind_of_order_is_decided_in_this_method": true, "net_moment_μB_per_formula_unit": 0.0, "site_moments_μB": {"Sc1": [0.06, -0.06], "Co1": [1.08, -1.08], "Co2": [1.21, -1.21], "Co3": [0.96, -0.96]}, "list_of_orders": [{"order": "the ground state's order (spins opposed in none of the Co2–Co3 pairs at 3.09 Å, none of the Co1–Co2 pairs at 3.10 Å and all of the Co2–Co3 pairs at 3.11 Å)", "energy_meV_per_magnetic_atom": -38}, {"order": "spins opposed in half of the Co2–Co3 pairs at 3.09 Å, half of the Co1–Co2 pairs at 3.10 Å and none of the Co2–Co3 pairs at 3.11 Å", "energy_meV_per_magnetic_atom": -18.5}, {"order": "spins opposed in none of the Co2–Co3 pairs at 3.09 Å, none of the Co1–Co2 pairs at 3.10 Å and half of the Co2–Co3 pairs at 3.11 Å", "energy_meV_per_magnetic_atom": -6.2}, {"order": "parallel spins on Co1, Co2 and Co3", "energy_meV_per_magnetic_atom": 0}, {"order": "spins opposed in all of the Co2–Co3 pairs at 3.09 Å, half of the Co1–Co2 pairs at 3.10 Å and none of the Co2–Co3 pairs at 3.11 Å", "energy_meV_per_magnetic_atom": 37}]}, "structure": {"cell": {"a": 4.461, "b": 6.145, "c": 13.337}, "sites": [["Sc", "4g", 0, 0.2538, 0], ["Sc", "8l", 0, 0.2474, 0.3342], ["Co", "2b", 0, 0.5, 0.5], ["Co", "4i", 0, 0, 0.1649], ["Co", "4j", 0.5, 0, 0.3275]], "relaxed_in": "r²SCAN", "starting_structure": "a calculated one from the Alexandria database"}, "ground_state": {"method": "r²SCAN", "program": "dft", "energy_above_hull_meV_per_atom": 60}, "notes_on_the_results": {"notes": ["By their coarse meshes of k-points, the list's energies can be several meV off.", "Spins are opposed in all of the Co2–Co3 pairs at 3.07 Å and in none at 3.11 Å. The spins form alternating (010) layers, 3.1 Å apart.", "This is the lowest state found from 28 collinear starts. The list's distances and energies, per Co, are from rougher runs with fewer k-points, on the structure relaxed from parallel spins. With the two compared states relaxed and with the full k-points, this state lies 45 meV per Co below the state whose large Co spins are parallel. The list leaves out further states, from +27 up."]}}